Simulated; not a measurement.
{"formula": "CaCuCl3", "space_group": "C2/c", "property": "electric field gradients and quadrupole couplings", "method": {"name": "r²SCAN+rVV10", "program": "dft", "known_error": "In our tests on 74 crystals, 83 quadrupole couplings of various elements lay typically 10% from the measured ones, and within 25% four times in five, though small ones can be far off."}, "notes": ["The gradients are for atoms at rest. Vzz is the tensor's principal value of largest size. A coupling is the size of eQVzz/h, for the isotope's tabulated quadrupole moment Q (Stone, IAEA, INDC(NDS)-0833, 2021). A site's number counts its element's sites in the structure's order.", "The remaining notes are on the crystal's structure and ground state.", "r²SCAN binds monovalent Cu in halides too weakly against divalent Cu and the metal, by 0.3 to 0.5 eV for each Cu atom in our tests against measurement. So it makes the real CuCl, CuBr and CuI unstable, and halides with less Cu too stable.", "r²SCAN+rVV10 puts Cu's and Ag's filled d levels too high, so such a compound's gap is typically 1 to 2 eV too narrow, and can close."], "caution": "Some of these results are doubtful; see the notes after them.", "values": {"sites": {"Ca1": {"Vzz_1e21_V_per_m2": 1.07, "asymmetry": 0.13, "isotope": "43Ca", "quadrupole_coupling_size_MHz": 1.05, "highest_NQR_line_MHz": 0.226}, "Ca2": {"Vzz_1e21_V_per_m2": -0.74, "asymmetry": 0.84, "isotope": "43Ca", "quadrupole_coupling_size_MHz": 0.726, "highest_NQR_line_MHz": 0.144}, "Cu": {"Vzz_1e21_V_per_m2": 9.14, "asymmetry": 0.04, "Vzz_axis": "at 85° to its shortest bond (to Cl)", "isotope": "63Cu", "quadrupole_coupling_size_MHz": 48.6, "highest_NQR_line_MHz": 24.3}, "Cl1": {"Vzz_1e21_V_per_m2": -0.61, "asymmetry": 0.72, "isotope": "35Cl", "quadrupole_coupling_size_MHz": 1.21, "highest_NQR_line_MHz": 0.655}, "Cl2": {"Vzz_1e21_V_per_m2": 6.42, "asymmetry": 0.38, "isotope": "35Cl", "quadrupole_coupling_size_MHz": 12.7, "highest_NQR_line_MHz": 6.49}, "Cl3": {"Vzz_1e21_V_per_m2": 9.01, "asymmetry": 0.67, "isotope": "35Cl", "quadrupole_coupling_size_MHz": 17.8, "highest_NQR_line_MHz": 9.55}}}, "structure": {"cell": {"a": 11.924, "b": 11.736, "c": 6.937, "beta": 101.59}, "sites": [["Ca", "4e", 0, 0.0884, 0.25], ["Ca", "4e", 0, 0.7327, 0.25], ["Cu", "8f", 0.1137, 0.4175, 0.2835], ["Cl", "8f", 0.1201, 0.0883, 0.6283], ["Cl", "8f", 0.128, 0.2526, 0.1222], ["Cl", "8f", 0.1325, 0.4224, 0.612]], "relaxed_in": "r²SCAN+rVV10", "starting_structure": "a calculated one from the Alexandria database"}, "ground_state": {"method": "r²SCAN+rVV10", "program": "dft", "energy_above_hull_meV_per_atom": 43, "magnetic_order": "none"}, "notes_on_the_results": {"notes": ["Among the atoms of Cu, Vzz lies along 2 different directions.", "By Löwdin's projections, Cu's d orbitals hold 9.86 electrons, and dxy + dx²−y² − (dxz + dyz)/2 − dz² is +0.02, with z along the axis of Vzz. These counts move charge from anions to cations, so they compare only between sites with like neighbours, and to about 0.03 electron. A positive imbalance makes Vzz more positive, but uneven p orbitals, which aren't counted, often outweigh it.", "Where the asymmetry is near 1, Vzz's sign and axis say little.", "The remaining notes are on the crystal's structure and ground state.", "The crystal's strongest bonds, judged by their lengths, formed layers before its relaxation, and now form a three-dimensional network."]}, "run_times": {"this_property": ["r²SCAN+rVV10 single point with electric field gradients (20 atoms, 96 k-points): 15 s on 16 vCPUs (Intel Xeon).", "r²SCAN+rVV10 single point (20 atoms, 96 k-points): 26 s on 16 vCPUs (Intel Xeon).", "Together these used 11 vCPU-minutes."]}}